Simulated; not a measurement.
{"formula": "BaAcAlTe4", "space_group": "P2_1/m", "property": "Bader charges", "method": {"name": "r²SCAN+rVV10, with Bader's analysis of the density", "program": "our DFT code", "known_error": "In our tests on over 100 crystals, our DFT code's and VASP's mean charges of an element differed by 0.01 e in the median, and by about 0.3 e at most, in perchlorates, where our DFT code's match a calculation with all the electrons."}, "notes": ["A Bader charge is not an oxidation state: in a salt it's usually smaller, and in an alloy it also counts how the atoms share the space.", "Our own script averages the atoms' charges, and gives any maximum of the density on a bond between two like atoms of a non-metal or metalloid to those atoms.", "The values leave out spin–orbit coupling.", "The remaining notes are on the crystal's structure and ground state.", "Without spin–orbit coupling, a narrow gap in r²SCAN+rVV10 of a compound of Sb, Te, Hg or Tl can be too wide as well as too narrow.", "With spin–orbit coupling a gap in r²SCAN+rVV10 is usually too narrow, so it needn't be nearer the real one than the gap without."], "values": {"mean_charges_e": {"Ba": 1.46, "Al": 2.02, "Ac": 1.93, "Te": -1.35}, "mean_basin_volumes_Å3": {"Ba": 29.5, "Al": 7.6, "Ac": 27.5, "Te": 47.8}}, "structure": {"cell": {"a": 7.527, "b": 7.594, "c": 9.392, "beta": 107.79}, "sites": [["Ba", "2e", 0.2503, 0.25, 0.0624], ["Al", "2e", 0.7753, 0.25, 0.6908], ["Ac", "2e", 0.2332, 0.25, 0.5579], ["Te", "2e", 0.5842, 0.25, 0.4092], ["Te", "2e", 0.5856, 0.25, 0.8788], ["Te", "4f", 0.0105, 0.5102, 0.7438]], "relaxed_in": "r²SCAN+rVV10", "starting_structure": "a calculated one from the Alexandria database"}, "ground_state": {"method": "r²SCAN+rVV10", "program": "our DFT code", "energy_above_hull_meV_per_atom": 22, "magnetic_order": "none"}, "run_times": {"this_property": ["Our DFT code, r²SCAN+rVV10 single point with Bader charges (14 atoms, 72 k-points): 13 s on 16 vCPUs (AMD EPYC)."]}}